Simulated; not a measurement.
{"formula": "Ag2Zn3F8", "space_group": "C2/m", "property": "spin–orbit splittings at the band edges", "method": {"name": "r²SCAN with spin–orbit coupling", "program": "dft", "known_error": "In our tests on 11 semiconductors with no atom heavier than tellurium, r²SCAN's split-off energies were typically 5% under the measured ones (in Carrier and Wei, arXiv:cond-mat/0403409), while its gaps are usually too narrow, and its spin splittings have had only one test against measurement (Sakano et al., arXiv:1205.3005)."}, "notes": ["The bands, and so the gap, were made self-consistent with spin–orbit coupling, with no atom moved.", "The crystal has an inversion, which with time reversal keeps every level twofold, so no band's spins are split.", "The remaining notes are on the crystal's structure and ground state.", "r²SCAN puts Cu's and Ag's filled d levels too high, so such a compound's gap is typically 1 to 2 eV too narrow, and can close."], "structure": {"cell": {"a": 10.942, "b": 6.244, "c": 5.277, "beta": 92.03}, "sites": [["Ag", "4i", 0.2786, 0, 0.9839], ["Zn", "2a", 0, 0, 0], ["Zn", "4h", 0, 0.2585, 0.5], ["F", "4i", 0.0974, 0, 0.6749], ["F", "4i", 0.3969, 0, 0.3633], ["F", "8j", 0.0988, 0.223, 0.1886]], "relaxed_in": "r²SCAN", "starting_structure": "a calculated one from the Alexandria database"}, "values": {"r²SCAN_gap_without_the_coupling_eV": 2.05, "r²SCAN_gap_with_the_coupling_eV": 1.99, "valence_top_at": "Γ", "conduction_bottom_at": "Γ", "valence_spin_splitting_meV": 0, "valence_spin_splitting_coefficient_α_eV_Å": 0, "conduction_spin_splitting_meV": 0, "conduction_spin_splitting_coefficient_α_eV_Å": 0}, "ground_state": {"method": "r²SCAN", "program": "dft", "energy_above_hull_meV_per_atom": 57, "magnetic_order": "none"}, "notes_on_the_results": {"notes": ["Without the coupling, neither edge is a threefold level that lies clear of the other bands, so no split-off energy is given."]}, "run_times": {"this_property": ["r²SCAN+SOC single point with band energies (13 atoms, 50 k-points, with a search for the band edges over many further k-points): 17 s on 16 vCPUs (AMD EPYC)."]}}